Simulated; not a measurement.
{"formula": "EuCm3(PO4)4", "space_group": "Cm", "property": "effective masses", "method": {"name": "r²SCAN without spin–orbit coupling or phonons, as the bare bands' conductivity masses, averaged over each edge's carriers at 300 K", "program": "The DFT code and BoltzTraP2 26.3.1"}, "notes": ["A carrier's mass is the harmonic mean over directions.", "The distance to the next band is the least at one k-point, among the states within 0.1 eV of the edge.", "A density-of-states mass is that of one band with both spins which would hold as many carriers.", "The moments are held in their order, which a real crystal may have lost at 300 K. Another order, even of nearly the same energy, can halve or double a heavy mass.", "Values are capped at 50 mₑ. A heavier mass is only rough, and the interpolation's noise can make it far too light.", "The calculated cell is nearly 2 copies of a smaller one. That folds the bands, so the next band can be the same one, brought from another wavevector.", "In reality an actinide's 5f bands are much changed by spin–orbit coupling and by correlation, which are left out, so the figures for any edge that is made of them are only a rough guide.", "The remaining notes are on the crystal's structure and ground state.", "Nearly all the compounds of Cm from which the hull is built are copies of like elements' compounds, so a missing competing phase is likelier than usual.", "r²SCAN puts Eu's filled 4f levels too high, which narrows the gap of a compound of divalent Eu or closes it, and its volume can be 5% too small. It also binds trivalent Eu too weakly, by about 0.6 eV for each Eu atom beyond its usual error, in our test against measurement.", "Beside the open 4f shell of trivalent Ce, Eu or Yb, the gap in r²SCAN usually opens at the 4f levels, and was 4 to 8 times too narrow in our tests on five oxides.", "r²SCAN can choose the wrong magnetic order, or give one to a crystal that really has none."], "caution": "Some of these results are doubtful; see the notes after them.", "structure": {"cell": {"a": 9.389, "b": 7.06, "c": 9.39, "beta": 97.51}, "sites": [["Eu", "2a", -0.0002, 0, -0.0003], ["Cm", "2a", 0.1253, 0, 0.6247], ["Cm", "2a", 0.4999, 0, 0.4994], ["Cm", "2a", 0.625, 0, 0.1236], ["P", "2a", 0.2493, 0, 0.2483], ["P", "2a", 0.3741, 0, 0.8754], ["P", "2a", 0.751, 0, 0.7503], ["P", "2a", 0.875, 0, 0.3739], ["O", "2a", 0.2112, 0, 0.884], ["O", "2a", 0.24, 0, 0.4113], ["O", "2a", 0.3841, 0, 0.7124], ["O", "2a", 0.4123, 0, 0.2397], ["O", "2a", 0.712, 0, 0.3826], ["O", "2a", 0.741, 0, 0.9127], ["O", "2a", 0.8851, 0, 0.2113], ["O", "2a", 0.9144, 0, 0.7428], ["O", "4b", 0.1746, 0.3281, 0.6727], ["O", "4b", 0.1724, 0.1719, 0.1715], ["O", "4b", 0.4514, 0.328, 0.4514], ["O", "4b", 0.4511, 0.1724, 0.952]], "relaxed_in": "r²SCAN", "starting_structure": "a guess, made by putting other elements into another crystal's structure, with its cell estimated from like compounds, by learned potentials and a fit to DFT's volumes"}, "values": {"electron_mass_mₑ": "over 50", "electron_masses_by_direction_mₑ": {"along b": 38, "along a": "over 50", "normal to the ab plane": "over 50"}, "electron_density_of_states_mass_mₑ": 17, "effective_density_of_conduction_states_at_300_K_per_cm3": 1.7e+21, "distance_to_the_next_conduction_band_of_its_spin_eV": 4.35, "distance_to_the_conduction_bottom_of_the_other_spin_eV": 3.93, "hole_mass_mₑ": 22, "hole_masses_by_direction_mₑ": {"at 11° from [101]": 11, "at 11° from [10−1]": 36, "along b": "over 50"}, "hole_density_of_states_mass_mₑ": 14, "effective_density_of_valence_states_at_300_K_per_cm3": 1.3e+21, "distance_to_the_next_valence_band_of_its_spin_eV": 0.0, "distance_to_the_valence_top_of_the_other_spin_eV": 0.09}, "ground_state": {"method": "r²SCAN", "program": "dft", "energy_above_hull_meV_per_atom": 9, "magnetic_order": "ferrimagnetic", "kind_of_order_is_decided_in_this_method": false}, "notes_on_the_results": {"notes": ["Electrons: 37.8 mₑ along b, 91 along a and 550 normal to the ab plane, with a harmonic mean of 76. Their density-of-states mass, that of one band with both spins which would hold as many carriers as all their valleys do, is 16.6 mₑ. At the edge's own wavevector, the next band of its spin lies 4.41 eV higher. Among the states within 0.1 eV of the edge, that vertical distance falls to about 4.35 eV. The other spin's edge lies about 3.93 eV higher.", "Holes: 11.1 mₑ at 11° from [101], 35.6 at 11° from [10−1] and 57 along b, with a harmonic mean of 22.1. Their density-of-states mass, that of one band with both spins which would hold as many carriers as all their valleys do, is 13.6 mₑ. At the edge's own wavevector, the next band of its spin lies 0.09 eV lower. Among the states within 0.1 eV of the edge, that vertical distance falls to zero. The other spin's edge lies about 0.09 eV lower.", "The gap of these bands, 0.32 eV, is well under HSE06's, 2.89, so their edges may be other states than the real ones, or have other shapes.", "The remaining notes are on the crystal's structure and ground state.", "Its Eu has a moment of about 6 μB, which marks it as trivalent, or nearly so. The real trivalent ion has no moment in its ground state, since its orbital moment, which is left out here, cancels its spin. r²SCAN also puts its one empty majority-spin 4f level at or just above the Fermi level, which closes any real gap or makes it far too narrow.", "The magnetic order is undecided, since the lowest states are too close to rank with confidence."], "on_the_method": {"known_error": "We have no test on magnets or on bands as narrow as its electrons' and holes', whose masses depend strongly on the functional, and whose real carriers often hop as small polarons."}}, "run_times": {"this_property": ["r²SCAN single point with band energies, 5 runs (24 atoms, 128 k-points, spin-polarised): from 1.8 min (bands at 1 k-point) to 3.7 min (bands at 320 k-points) on 16 vCPUs (AMD EPYC), summing to 14 min.", "BoltzTraP2, band interpolation and Boltzmann transport (24 atoms, 22 bands, 220 irreducible k-points): 8 s on 4 vCPUs (Intel Xeon).", "Together these used 3.8 vCPU-hours."]}}